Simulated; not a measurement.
{"formula": "Bi2ZnCoO6", "space_group": "R3", "property": "magnetic ground state among collinear orders", "method": {"name": "r²SCAN+U (U = 2.3 eV on Co)", "program": "dft", "known_error": "On oxides and halides with a U in our tests, it told rightly whether a magnet has a net moment or is an antiferromagnet in 158 of 184, missed measured ordered moments by 0.3 μB on average, and gave an order to 10 of 11 that really have none. Its competing phases and elements may have used any of our builds. Put on one zero, their energies agreed within 0.13 meV per atom in nine of ten, but about one magnetic run in fifty ended in another state."}, "notes": ["The moments are spins alone, and a site's is that within a sphere whose radius is about 0.4 of its atom's shortest bond.", "A label such as Bi1 counts that element's sites, in the structure's order.", "The values with spin–orbit coupling rest on a further run, with no atom moved and the spins started along c. All the others leave it out."], "caution": "Some of these results are doubtful; see the notes after them.", "structure": {"cell": {"a": 5.473, "c": 13.743}, "sites": [["Bi", "3a", 0, 0, 0], ["Bi", "3a", 0, 0, 0.4871], ["Zn", "3a", 0, 0, 0.222], ["Co", "3a", 0, 0, 0.707], ["O", "9b", -0.0025, 0.4235, 0.4464], ["O", "9b", 0.091, 0.7245, 0.2866]], "relaxed_in": "r²SCAN+U (U = 2.3 eV on Co)", "starting_structure": "a calculated one from the Alexandria database"}, "values": {"magnetic_order": "antiferromagnetic", "kind_of_order_is_decided_in_this_method": true, "net_moment_μB_per_formula_unit": 0.0, "site_moments_μB": {"Bi1": [0.07, -0.07], "Co": [0.1, -0.1], "O1": [0.04, -0.04], "O2": [0.16, -0.16]}, "with_spin_orbit": {"sizes_of_spin_moments_μB": {"O": {"from": 0.04, "to": 0.16}}}, "without_it_on_the_same_k_points": {"sizes_of_spin_moments_μB": {"O": {"from": 0.04, "to": 0.16}}}, "list_of_orders": [{"order": "the ground state's order (spins opposed in none of the O2–O2 pairs at 2.61 Å and all at 4.64 Å)", "energy_meV_per_magnetic_atom": -19.8}, {"order": "spins opposed in 2/3 of the O2–O2 pairs at 2.61 Å and 2/3 at 4.64 Å (0.2 μB on only 1/3 of the O)", "energy_meV_per_magnetic_atom": -1.4}, {"order": "parallel spins", "energy_meV_per_magnetic_atom": 0}, {"order": "spins opposed in 2/3 of the O2–O2 pairs at 2.61 Å and 1/3 at 4.64 Å", "energy_meV_per_magnetic_atom": 5.9}]}, "ground_state": {"method": "r²SCAN+U", "program": "dft", "energy_above_hull_meV_per_atom": 114}, "notes_on_the_results": {"notes": ["By their coarse meshes of k-points, the list's energies can be several meV off.", "Spins are parallel out to 5.47 Å, and opposed in all of the Co–Co pairs at 5.57 Å and in all at 7.80 Å. The spins form alternating (001) layers, 4.6 Å apart.", "This is the lowest state found from 12 collinear starts. The list's distances and energies, per Co, are from rougher runs with fewer k-points, on the structure relaxed from parallel spins. With the full k-points, and relaxed only where that promised a gain, this state lies 19.4 meV per Co below parallel spins. Relaxing this order promised next to no gain, so its structure is the one to which the parallel start relaxed. The list leaves out the state without moments, which lies at +63.", "A run that starts from free atoms' orbitals, with high parallel spins, ends instead in a metal with moments of 2.5 μB. That lies 59 meV per atom above the lowest state that a search of the orbitals finds, with both on a starting guess that a learned potential had relaxed and DFT hadn't.", "Where a spin is spread over several atoms, as here, the gap in r²SCAN+U was mostly from a tenth to nearly all of HSE06's in our tests."]}}